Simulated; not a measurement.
{"formula": "LiGeSe2", "space_group": "P-1", "property": "point defect", "of": {"defect": "Sb on Se's site", "site": ["Se", "2i", 0.2945, 0.7849, 0.3965]}, "method": {"name": "HSE06 supercell at one k-point, with the atoms held where r²SCAN left them after a search in PBEsol, and corrected for its size", "program": "VASP 6.6.1, with our DFT code for the band gap and the permittivities, and pydefect 0.10.1 for the correction"}, "notes": ["Only the nearest neighbours are listed, so longer bonds may be left out.", "The remaining notes are on the crystal's structure and ground state.", "The gap in r²SCAN is typically 20 to 30% too narrow, by our tests."], "caution": "Some of these results are doubtful; see the notes after them.", "structure": {"cell": {"a": 6.873, "b": 8.739, "c": 10.722, "alpha": 74.21, "beta": 76.09, "gamma": 68.93}, "sites": [["Li", "1a", 0, 0, 0], ["Li", "1f", 0.5, 0, 0.5], ["Li", "2i", 0.0093, 0.3525, 0.6913], ["Li", "2i", 0.4697, 0.3136, 0.176], ["Ge", "2i", 0.0405, 0.0275, 0.2948], ["Ge", "2i", 0.0521, 0.742, 0.5962], ["Ge", "2i", 0.0674, 0.616, 0.947], ["Se", "2i", 0.231, 0.3289, 0.4197], ["Se", "2i", 0.2391, 0.1417, 0.0957], ["Se", "2i", 0.2438, 0.0181, 0.7482], ["Se", "2i", 0.2605, 0.6643, 0.0712], ["Se", "2i", 0.2735, 0.5305, 0.7441], ["Se", "2i", 0.2945, 0.7849, 0.3965]], "relaxed_in": "r²SCAN", "starting_structure": "a measured one from the Crystallography Open Database"}, "values": {"host_band_gap_eV": 2.06, "stable_charges": [0, -1], "further_charges_may_be_stable": true, "transition_levels": [{"charges": "0/-1", "above_valence_band_eV": 1.1, "below_conduction_band_eV": 0.96}]}, "ground_state": {"method": "r²SCAN", "program": "our DFT code", "energy_above_hull_meV_per_atom": 0, "magnetic_order": "none"}, "notes_on_the_results": {"notes": ["Charges from +1 to −1 were calculated, in a supercell of 72 atoms whose images lie 11.8 Å apart. There, at one mean-value k-point, away from Γ, VASP relaxed eleven defect structures with PBEsol, and then, with r²SCAN, the best at each charge that the defect held. A relaxation stops, often at its first step in the second functional, once it is predicted to gain under 4 meV more in the first or 8 meV in the second, and that gain is counted. One that runs out of steps may have up to 50 meV left. The size correction (after Kumagai and Oba) uses a static permittivity of 11 to 22 by axis. Of three sites it is on the one that is lowest at a charge of −1, by 1.02 and 1.12 eV in PBEsol. Its other charges were started only there, and on another site its levels may differ. Of the six sites that Se has, only three were calculated.", "VASP then ran HSE06 on three of the defect's structures and on the perfect cell, with the atoms held. Those are the states that were stable in r²SCAN or might become so, and the hybrid hasn't tested any other charge. The valence-band top is the perfect cell's highest level, moved by r²SCAN's step from its k-point to the true top, and the gap of 2.1 eV is HSE06's by our DFT code.", "A charge of +1 isn't counted, since its last carriers may belong to the host, and stay near the defect only in so small a cell. But it may be a real state of the defect.", "As the Fermi level rises through the gap, the defect's charge seems to go from +1 to 0, then −1. (+1/0) isn't settled, and came out 0.21 eV above the valence-band top and 1.85 eV below the conduction-band bottom. (0/−1) lies 1.10 eV above the valence-band top and 0.96 eV below the conduction-band bottom.", "Counting from the valence-band top, the study from r²SCAN's energies, in the same gap, has (0/−1) at 1.12 eV.", "At a charge of −1, it has 2 Ge at 2.58 Å and 1 Li at 3.08 Å, where Se had 2 Ge at 2.40 Å and 1 Li at 3.25 Å, and lies 0.4 Å off the site. At a charge of 0, with one unpaired electron and 65% of the atoms' spin on one Sb, it has 2 Ge at 2.63 Å, where Se had 2 Ge at 2.40 Å, and lies 0.4 Å off the site. At a charge of +1, it has 2 Ge at 2.66 Å and 1 Se at 3.08 Å, where Se had 2 Ge at 2.40 Å, and lies 0.6 Å off the site."], "on_the_method": {"known_error": "Only two deep acceptors' levels were checked, which were 0.06 and 0.13 eV deeper than measured."}}, "run_times": {"this_property": ["Our DFT code, r²SCAN single point (24 atoms, 18 k-points): 18 s on 4 vCPUs (AMD EPYC).", "Our DFT code, HSE06 single point with band energies (24 atoms, 18 k-points, bands at 4 k-points): 3.5 min on 32 vCPUs (AMD EPYC).", "Our DFT code, r²SCAN single point with band energies (24 atoms, 48 k-points, bands at 4 k-points): 17 s on 16 vCPUs (AMD EPYC).", "Our DFT code, r²SCAN DFPT Γ-point phonons, permittivity and Born charges with their ground state (24 atoms, 30 k-points, further k-points of its own for the field's response): 5.2 min on 16 vCPUs (AMD EPYC).", "Our DFT code, r²SCAN DFPT Γ-point phonons with their ground state (24 atoms, 120 k-points): 8.8 min on 16 vCPUs (AMD EPYC).", "pydefect, finite-size charge corrections, 12 runs: 2 to 3 s each on 4 vCPUs (AMD EPYC), summing to 35 s.", "Its runs, timed or not, include those on the perfect crystal, and the semilocal search for the defect's structures."]}}